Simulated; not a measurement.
{"formula": "ZrF4", "space_group": "C2/c", "property": "Bader charges", "method": {"name": "r²SCAN, with Bader's analysis of the density", "program": "our DFT code", "known_error": "In our tests on over 100 crystals, our DFT code's and VASP's mean charges of an element differed by 0.01 e in the median, and by about 0.3 e at most, in perchlorates, where our DFT code's match a calculation with all the electrons."}, "notes": ["A Bader charge is not an oxidation state: in a salt it's usually smaller, and in an alloy it also counts how the atoms share the space.", "Our own script averages the atoms' charges, and gives any maximum of the density on a bond between two like atoms of a non-metal or metalloid to those atoms.", "The remaining notes are on the crystal's structure and ground state.", "A real form can lie above another if it is made at high pressure or temperature. DFT can also misrank two forms, as r²SCAN puts rutile above anatase, and hcp Co above bcc.", "The gap of a halide in r²SCAN is typically 25 to 35% too narrow, by our tests."], "values": {"mean_charges_e": {"Zr": 2.95, "F": -0.74}, "mean_basin_volumes_Å3": {"Zr": 9.3, "F": 12.7}}, "structure": {"cell": {"a": 11.826, "b": 9.976, "c": 7.729, "beta": 126.15}, "sites": [["Zr", "4e", 0, 0.214, 0.25], ["Zr", "8f", 0.2053, 0.4287, 0.8328], ["F", "4c", 0.25, 0.25, 0], ["F", "4e", 0, 0.6068, 0.25], ["F", "8f", 0.1095, 0.2925, 0.5754], ["F", "8f", 0.1172, 0.0541, 0.4556], ["F", "8f", 0.1183, 0.3794, 0.2827], ["F", "8f", 0.1232, 0.1534, 0.1502], ["F", "8f", 0.2121, 0.4707, 0.1063]], "relaxed_in": "r²SCAN", "starting_structure": "a calculated one from the Materials Project"}, "ground_state": {"method": "r²SCAN", "program": "our DFT code", "energy_above_hull_meV_per_atom": 6, "magnetic_order": "none"}, "notes_on_the_results": {"notes": ["The basins leave out 2% of the cell, where the density is under 0.001 electrons per bohr³.", "The remaining notes are on the crystal's structure and ground state.", "The crystal lies 6 meV per atom above another structure of this formula, a measured one (COD 2019609) in space group P2_1/c."]}, "run_times": {"this_property": ["Our DFT code, r²SCAN single point with Bader charges (30 atoms, 120 k-points): 18 s on 16 vCPUs (AMD EPYC)."]}}